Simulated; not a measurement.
{"formula": "PtSi3P2", "space_group": "P1", "property": "point defect", "of": {"defect": "As on P's site", "site": ["P", "1a", 0.4431, 0.682, 0.3273]}, "method": {"name": "HSE06 supercell at one k-point, with the atoms held where r²SCAN left them after a search in PBEsol, and corrected for its size", "program": "VASP 6.6.1, with our DFT code for the band gap and the permittivities, and pydefect 0.10.1 for the correction"}, "notes": ["An electron that might trap itself beside it wasn't sought. Only the nearest neighbours are listed, so longer bonds may be left out."], "structure": {"cell": {"a": 4.868, "b": 5.502, "c": 8.104, "alpha": 91.51, "beta": 93.48, "gamma": 108.03}, "sites": [["Pt", "1a", 0, 0, 0], ["Pt", "1a", 0.1471, 0.283, 0.442], ["Si", "1a", 0.2045, 0.7375, 0.8379], ["Si", "1a", 0.3245, 0.0389, 0.2457], ["Si", "1a", 0.5012, 0.3092, 0.6743], ["Si", "1a", 0.7083, 0.6155, 0.1107], ["Si", "1a", 0.8134, 0.2471, 0.1961], ["Si", "1a", 0.8156, 0.8932, 0.5152], ["P", "1a", 0.339, 0.403, 0.9203], ["P", "1a", 0.4431, 0.682, 0.3273], ["P", "1a", 0.6423, 0.9778, 0.7593], ["P", "1a", 0.9427, 0.5554, 0.6046]], "relaxed_in": "r²SCAN", "starting_structure": "a calculated one from the Materials Project"}, "values": {"host_band_gap_eV": 1.02, "stable_charges": [0], "transition_levels": []}, "ground_state": {"method": "r²SCAN", "program": "our DFT code", "energy_above_hull_meV_per_atom": 0, "magnetic_order": "none"}, "notes_on_the_results": {"notes": ["Charges from +2 to −2 were calculated, in a supercell of 48 atoms whose images lie 9.7 Å apart. There, at one mean-value k-point, away from Γ, VASP relaxed 17 defect structures with PBEsol, and then, with r²SCAN, the best at each charge that the defect held. A relaxation stops, often at its first step in the second functional, once it is predicted to gain under 4 meV more in the first or 8 meV in the second, and that gain is counted. One that runs out of steps may have up to 50 meV left. The size correction (after Kumagai and Oba) uses a static permittivity of 17.3 to 18.7 by axis. Of three sites it is on the one that is lowest at a charge of 0, by 0.07 and 0.18 eV in PBEsol. Its other charges were started only there, and on another site its levels may differ. Of the four sites that P has, only three were calculated.", "VASP then ran HSE06 on one of the defect's structures and on the perfect cell, with the atoms held. Those are the states that were stable in r²SCAN or might become so, and the hybrid hasn't tested any other charge. The valence-band top is the perfect cell's highest level, moved by r²SCAN's step from its k-point to the true top, and the gap of 1.0 eV is HSE06's by our DFT code. These values leave out spin–orbit coupling, which narrows the ground state's gap by 0.02 eV.", "The defect is neutral at every Fermi level, with no level found in the gap. No positive state was found to be stable in the gap. No negative state was found to be stable in the gap.", "Counting from the valence-band top, the study from r²SCAN's energies, in the same gap, has no level in the gap.", "At a charge of 0, it has 3 Si at 2.37 to 2.40 Å and 1 Pt at 2.53 Å, where P had 3 Si at 2.29 to 2.33 Å and 1 Pt at 2.46 Å.", "The remaining notes are on the crystal's structure and ground state.", "At its size, the gap in r²SCAN is typically 20 to 40% too narrow, by our tests, and can be under half the real one."], "on_the_method": {"known_error": "This sort of defect wasn't checked systematically, but donors' levels deeper than 0.1 eV were 0.3 eV from measured ones on average, and anion vacancies' 0.5 eV."}}, "run_times": {"this_property": ["Our DFT code, r²SCAN single point (12 atoms, 48 k-points): 16 s on 4 vCPUs (AMD EPYC).", "Our DFT code, HSE06 single point with band energies (12 atoms, 80 k-points, bands at 7 k-points): 3.8 min on 16 vCPUs (AMD EPYC).", "Our DFT code, r²SCAN single point with band energies (12 atoms, 96 k-points, bands at 4 k-points): 19 s on 4 vCPUs (AMD EPYC).", "Our DFT code, r²SCAN DFPT Γ-point phonons, permittivity and Born charges with their ground state (12 atoms, 120 k-points, further k-points of its own for the field's response): 2.0 min on 16 vCPUs (AMD EPYC).", "pydefect, finite-size charge corrections, 12 runs: 2 to 3 s each on 4 vCPUs (AMD EPYC), summing to 25 s.", "Its runs, timed or not, include those on the perfect crystal, and the semilocal search for the defect's structures."]}}